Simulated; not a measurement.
{"formula": "RuIrPdPt", "space_group": "P4mm", "property": "Mössbauer parameters", "of": {"nucleus": "99Ru"}, "method": {"name": "r²SCAN", "program": "dft", "known_error": "In our tests its isomer shifts missed 11 measured ones by 0.06 mm/s on average, of a range of 1.9."}, "notes": ["The parameters are for atoms at rest. Velocities are for the γ ray of 89.4 keV. The coupling is eQVzz, for the excited level's tabulated quadrupole moment Q of +231 mb (Stone, IAEA, INDC(NDS)-0833, 2021).", "The isomer shift is against Ru metal, from the density at the nucleus by a straight line that is fitted to the measured shifts of 11 sites. Four of those are complex ions, which we calculated in salts of our own choice. We haven't compared this nucleus's calculated couplings with measured ones.", "Spin–orbit coupling is left out, which can move the gradients at and beside Ir and Pt. In our tests it moved some heavy elements' by next to nothing, and Bi's in Bi₂Se₃ by over half."], "structure": {"cell": {"a": 2.722, "c": 7.804}, "sites": [["Ru", "1a", 0, 0, 0], ["Ir", "1b", 0.5, 0.5, 0.2267], ["Pd", "1a", 0, 0, 0.4844], ["Pt", "1b", 0.5, 0.5, 0.75]], "relaxed_in": "r²SCAN", "starting_structure": "a calculated one from the Alexandria database"}, "values": {"sites": {"Ru": {"isomer_shift_mm_per_s": -0.15, "quadrupole_coupling_mm_per_s": -0.11, "Vzz_1e21_V_per_m2": -1.45, "asymmetry": 0, "Vzz_axis": "along c"}}}, "ground_state": {"method": "r²SCAN", "program": "dft", "energy_above_hull_meV_per_atom": 17, "magnetic_order": "none"}, "notes_on_the_results": {"notes": ["By Löwdin's projections, Ru's d orbitals hold 7.16 electrons, and dxy + dx²−y² − (dxz + dyz)/2 − dz² is +0.02, with z along the axis of Vzz. These counts move charge from anions to cations, so they compare only between sites with like neighbours, and to about 0.03 electron. A positive imbalance makes Vzz more positive, but uneven p orbitals, which aren't counted, often outweigh it."]}, "run_times": {"this_property": ["r²SCAN single point with electric field gradients (4 atoms, 16,820 k-points): 32 s on 16 vCPUs (Intel Xeon).", "r²SCAN single point with electric field gradients (4 atoms, 6,776 k-points): 54 s on 4 vCPUs (Intel Xeon).", "r²SCAN single point (4 atoms, 3,468 k-points): 34 s on 4 vCPUs (Intel Xeon).", "Together these used 14 vCPU-minutes."]}}